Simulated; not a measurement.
{"formula": "Ag2Mg2SeO6", "space_group": "C2/m", "property": "surface energy and band edges", "of": {"face": "(0 1 0)", "termination": "AgMg, with 2 O at 0.10 Å beneath it as cut"}, "method": {"name": "r²SCAN on a slab, with HSE06 for the band edges that are marked so", "program": "dft", "known_error": "In our tests on ten faces, ionisation energies were on average 0.4 eV off in HSE06 and 0.8 in r²SCAN, and up to 1.1 and 1.7 too low (MgO), and seven faces' affinities 0.3 and 0.4 eV off on average, and up to 0.9 and 1.2; the surface energy is untested."}, "notes": ["The cut breaks 12.8 Mg–O (2.09 Å) bonds per nm², besides 6.4 Ag–Ag (3.04 Å) contacts, for the two new faces together.", "The slab is bare and stoichiometric. A learned potential (PET-OMat) chose its cut and starting positions, from which r²SCAN relaxed it, with its middle held. A reconstruction may have been missed.", "The remaining notes are on the crystal's structure and ground state.", "r²SCAN puts Cu's and Ag's filled d levels too high, so such a compound's gap is typically 0.8 to 1.5 eV too narrow, and can close."], "values": {"surface_energy_J_per_m2": 0.97, "ionisation_energy_eV": 4.32, "electron_affinity_eV": 3.01, "ionisation_energy_hse06_eV": 4.93, "electron_affinity_hse06_eV": 2.58, "gap_at_face_eV": 1.31, "tensile_surface_stress_averaged_over_directions_N_per_m": 1.3, "outer_atoms_move_out_from_slab_middle_A": {"Ag": -0.09, "Mg": -0.17}}, "structure": {"cell": {"a": 5.136, "b": 8.961, "c": 6.12, "beta": 93.85}, "sites": [["Ag", "4g", 0, 0.1594, 0], ["Mg", "4h", 0, 0.3359, 0.5], ["Se", "2c", 0, 0, 0.5], ["O", "4i", 0.3008, 0, 0.6583], ["O", "8j", 0.1342, 0.1503, 0.3348]], "relaxed_in": "r²SCAN", "starting_structure": "a calculated one from the Alexandria database", "slab": {"atoms": 55, "thickness_A": 22.4, "surface_cell": {"a": 5.14, "b": 6.12, "gamma": 86.2}}}, "ground_state": {"method": "r²SCAN", "program": "dft", "energy_above_hull_meV_per_atom": 37, "magnetic_order": "none"}, "run_times": {"this_property": ["The learned potential PET-OMat, first guess at the structure, which DFT may not use (11 atoms): 12 s on 4 vCPUs (AMD EPYC).", "The learned potential PET-OMat, screening and relaxations of candidate slabs, 3 runs (at most 128 atoms): from 61 s (1 face) to 7.3 min (15 faces) on 16 vCPUs (Intel Xeon), summing to 9.5 min.", "r²SCAN relaxation in a fixed cell, 6 runs (cell with vacuum): from 12 s (33 atoms, 25 k-points, 3 steps) to 38 s (88 atoms, 6 k-points, 5 steps) on 16 vCPUs (AMD EPYC), summing to 2.0 min.", "r²SCAN single point, 6 runs (cell with vacuum): from 8 s (22 atoms, 36 k-points) to 39 s (88 atoms, 9 k-points) on 16 vCPUs, summing to 2.1 min.", "r²SCAN single point, 6 runs: from 7 s (11 atoms, 90 k-points) to 29 s (33 atoms, 16 k-points, cell with vacuum) on 4 vCPUs (AMD EPYC), summing to 89 s.", "r²SCAN single point with band energies, 3 runs (cell with vacuum): from 28 s (55 atoms, 16 k-points, bands at 29 k-points) to 61 s (88 atoms, 9 k-points, bands at 20 k-points) on 16 vCPUs (AMD EPYC), summing to 2.0 min.", "r²SCAN single point with band energies, 2 runs (11 atoms, bands at 1 k-point): 9 s (48 k-points) and 13 s (108 k-points) on 4 vCPUs (Intel Xeon).", "HSE06 single point, 4 runs: from 11 s (11 atoms, 108 k-points) to 56 s (55 atoms, 4 k-points, cell with vacuum) on 16 vCPUs (AMD EPYC), summing to 2.0 min.", "Together these used 4.9 vCPU-hours.", "These runs were for 3 cuts of its faces together."]}}